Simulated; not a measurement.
{"formula": "Mg5AuZn4", "space_group": "P4/mmm", "property": "electric field gradients and quadrupole couplings", "method": {"name": "r²SCAN", "program": "dft", "known_error": "These runs use's own PAW data, which differ from the ground state's."}, "notes": ["The gradients are for atoms at rest. Vzz is the tensor's principal value of largest size. A coupling is the size of eQVzz/h, for the isotope's tabulated quadrupole moment Q (Stone, IAEA, INDC(NDS)-0833, 2021). A site's number counts its element's sites in the structure's order.", "Spin–orbit coupling is left out, which can move the gradients at and beside Au. In our tests it moved some heavy elements' by next to nothing, and Bi's in Bi₂Se₃ by over half."], "caution": "Some of these results are doubtful; see the notes after them.", "structure": {"cell": {"a": 3.305, "c": 15.928}, "sites": [["Mg", "1a", 0, 0, 0], ["Mg", "2g", 0, 0, 0.2001], ["Mg", "2g", 0, 0, 0.4019], ["Au", "1d", 0.5, 0.5, 0.5], ["Zn", "2h", 0.5, 0.5, 0.0998], ["Zn", "2h", 0.5, 0.5, 0.3001]], "relaxed_in": "r²SCAN", "starting_structure": "a calculated one from the Alexandria database"}, "values": {"sites": {"Mg1": {"Vzz_1e21_V_per_m2": -0.1, "asymmetry": 0.0, "isotope": "25Mg", "quadrupole_coupling_size_MHz": 0.468, "highest_NQR_line_MHz": 0.14}, "Mg2": {"Vzz_1e21_V_per_m2": -0.2, "asymmetry": 0.0, "isotope": "25Mg", "quadrupole_coupling_size_MHz": 0.95, "highest_NQR_line_MHz": 0.285}, "Mg3": {"Vzz_1e21_V_per_m2": 0.03}, "Au": {"Vzz_1e21_V_per_m2": -2.68, "asymmetry": 0.0, "Vzz_axis": "along c", "isotope": "197Au", "quadrupole_coupling_size_MHz": 35.4, "highest_NQR_line_MHz": 17.7}, "Zn1": {"Vzz_1e21_V_per_m2": -0.37, "asymmetry": 0.0, "isotope": "67Zn", "quadrupole_coupling_size_MHz": 1.09, "highest_NQR_line_MHz": 0.327}, "Zn2": {"Vzz_1e21_V_per_m2": -0.01}}}, "ground_state": {"method": "r²SCAN", "program": "dft", "energy_above_hull_meV_per_atom": 90, "magnetic_order": "none"}, "notes_on_the_results": {"notes": ["By Löwdin's projections in the DFT code, Au's d orbitals hold 9.83 electrons, and dxy + dx²−y² − (dxz + dyz)/2 − dz² is 0.00, with z along the axis of Vzz. These counts move charge from anions to cations, so they compare only between sites with like neighbours, and to about 0.03 electron. A positive imbalance makes Vzz more positive, but uneven p orbitals, which aren't counted, often outweigh it.", "The gradient at Au is less sure than the known error says. Those of linear gold(I) were 11 to 38% too small, and those of square-planar gold(III) up to 1.9 mm/s off, most of all where the measured one is near zero.", "At Mg1, Mg2, Mg3, Zn1 and Zn2, a coarser mesh of k-points may change the gradient by up to a quarter, or by 0.04 × 10²¹ V/m² where it is small.", "At Mg3 the asymmetry comes out as 0.00, and 25Mg's coupling and highest NQR line as 0.124 and 0.037 MHz. Only Vzz is given as a value, and it shows only that the gradient is near zero, since in a metal so small a one may be mostly the k-mesh's noise.", "At Zn2 the asymmetry comes out as 0.00, and 67Zn's coupling and highest NQR line as 0.016 and 0.005 MHz. Only Vzz is given as a value, and it shows only that the gradient is near zero, since in a metal so small a one may be mostly the k-mesh's noise."]}, "run_times": {"this_property": ["r²SCAN single point with electric field gradients (10 atoms, 2,352 k-points): 63 s on 4 vCPUs (Intel Xeon).", "r²SCAN single point with electric field gradients on a coarser k-mesh as a check (10 atoms, 1,176 k-points): 56 s on 4 vCPUs (Intel Xeon).", "r²SCAN single point (10 atoms, 484 k-points): 23 s on 4 vCPUs (Intel Xeon).", "Together these used 9.5 vCPU-minutes."]}}